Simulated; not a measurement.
{"formula": "SrPt(BO3)2", "space_group": "R-3", "property": "refractive index and optical absorption", "method": {"name": "r²SCAN by independent particles, moved to HSE06's gap, without excitons, local fields, phonons or spin–orbit coupling", "program": "dft", "known_error": "In our tests on 54 crystals with direct gaps over 1.2 eV, it missed the refractive index measured below the gap by 3% on average, while Abbe numbers were about a quarter too high, and absorption near the edge was often only half the measured."}, "notes": ["If p, d or f levels of Pt form a band edge, spin–orbit coupling mixes them, which can brighten a weak or forbidden transition, though not one that parity forbids.", "If this gap lies between the filled and the empty d levels of Pt, excitations within that shell can absorb light far below it.", "The onsets share the error of HSE06's gap. We have no test on such crystals, and in our tests on nine compounds of Pd, Pt or Ir without moments, none an oxide, fluoride or chloride, HSE06 missed the measured gap by 0.3 eV on average, either way.", "Coordinates of k are in the reciprocal axes of the conventional cell.", "The remaining notes are on the crystal's structure and ground state.", "In our tests on compounds of Rh, Ir, Pd, Pt or Au with oxygen or a halogen, the gap in r²SCAN was typically 30 to 50% narrower than HSE06's, which may itself be too wide."], "values": {"refractive_index_at_long_wavelengths": 1.97, "electronic_permittivity": 3.9, "refractive_index_at_589_nm": 2.03, "refractive_index_at_589_nm_by_polarisation": {"across c": 2.1, "along c": 1.88}, "birefringence_at_long_wavelengths": 0.187, "birefringence_at_589_nm": 0.219, "abbe_number": 23, "onset_of_direct_absorption_at_1_per_μm_eV": 4.24, "onset_above_band_gap_eV": 0.19, "onset_of_direct_absorption_at_10_per_μm_eV": 4.47, "direct_absorption_at_589_nm_per_μm": 0, "efficiency_of_an_ideal_solar_cell_0.5_μm_thick_by_direct_absorption_percent": 0.0}, "structure": {"cell": {"a": 4.86, "c": 16.907}, "sites": [["Sr", "3a", 0, 0, 0], ["Pt", "3b", 0, 0, 0.5], ["B", "6c", 0, 0, 0.23], ["O", "18f", 0.0338, 0.405, 0.9023]], "relaxed_in": "r²SCAN", "starting_structure": "a calculated one, made by putting other elements into a structure from the Materials Project or the Crystallography Open Database and relaxing it with the learned potential PET-OMat"}, "ground_state": {"method": "r²SCAN", "program": "dft", "energy_above_hull_meV_per_atom": 17, "magnetic_order": "none"}, "notes_on_the_results": {"notes": ["Every transition is moved up by 1.34 eV, which makes the least direct gap 4.23 eV, as in HSE06. The band gap in HSE06 is 4.05 eV, and without phonons nothing is absorbed between the two.", "The transition across r²SCAN's least direct gap, at the zone-boundary point k = (0.5, 0, 0.5), is forbidden or nearly so: its Kane energy 2|p|²/m is under 0.01 eV. The first transition at that point whose mean Kane energy is 1 eV or more lies 2.47 eV higher.", "The polarisations' onsets lie close together: their spread, from where one reaches 1 per μm to where all do, is 0.01 eV.", "Up to 11 eV, the mean ε₂, smoothed by 0.1 eV, has 5 peaks, of which the lowest in energy and the most prominent are 4.5 at 4.7 eV, 5.3 at 6.2 eV, 3.6 at 7.2 eV and 3.6 at 10.4 eV."]}, "run_times": {"this_property": ["HSE06 single point with band energies (10 atoms, 81 k-points, bands at 3 k-points): 8 s on 16 vCPUs (AMD EPYC).", "r²SCAN single point with independent-particle optics (10 atoms, 196 k-points, 73 bands, k·p interpolation between the k-points): 26 s on 4 vCPUs (AMD EPYC).", "r²SCAN single point with independent-particle optics (10 atoms, 196 k-points, 1 k-point for the optics, 26 empty bands): 10 s on 4 vCPUs (AMD EPYC).", "Together these used 4.5 vCPU-minutes."]}}